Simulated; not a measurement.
{"formula": "SnNb2O6", "space_group": "R3", "property": "relaxed structure and formation energy", "method": {"name": "r²SCAN", "program": "dft", "known_error": "On oxides and halides in our tests, it missed measured formation enthalpies by 0.07 eV per atom and volumes by 1% on average. Its competing phases and elements may have used any of our builds. Put on one zero, their energies agreed within 0.13 meV per atom in nine of ten, but about one magnetic run in fifty ended in another state."}, "notes": ["A learned potential took the relaxation's first steps, and DFT finished it. No distortion of lower symmetry was looked for, except any that an order of spins or orbitals brings, so the crystal may be unstable against one.", "The values with spin–orbit coupling rest on a further run, with no atom moved. All the others leave it out.", "The hull is built from a list of measured and predicted phases of these elements, in the same method. Most of those were relaxed by a learned potential and then loosely by DFT, which in a few left the potential's cell as it was.", "In our tests the cohesive energies of 22 transition metals missed by 0.4 eV per atom on average, and a compound carries its elements' errors in proportion.", "A label such as Sn1 counts that element's sites, in the structure's order.", "The formation energy is relative to grey Sn, bcc Nb and O₂ molecules.", "The gap in r²SCAN is typically 20 to 30% too narrow, by our tests."], "structure": {"cell": {"a": 10.56, "c": 11.664}, "sites": [["Sn", "3a", 0, 0, 0], ["Sn", "3a", 0, 0, 0.2713], ["Sn", "3a", 0, 0, 0.6055], ["Nb", "9b", 0.0043, 0.6559, 0.8281], ["Nb", "9b", 0.0184, 0.3386, 0.1247], ["O", "9b", 0.021, 0.5101, 0.4444], ["O", "9b", 0.0517, 0.3803, 0.9737], ["O", "9b", 0.0519, 0.676, 0.9789], ["O", "9b", 0.0891, 0.1781, 0.1266], ["O", "9b", 0.1793, 0.3599, 0.5034], ["O", "9b", 0.1987, 0.0998, 0.5029]], "relaxed_in": "r²SCAN", "before_relaxation": {"source": "a guess, made by putting other elements into another crystal's structure, and relaxing or resizing it with learned potentials", "space_group": "R3", "cell": {"a": 10.537, "c": 11.739}, "sites": [["Sn", "3a", 0, 0, 0], ["Sn", "3a", 0, 0, 0.2702], ["Sn", "3a", 0, 0, 0.6015], ["Nb", "9b", 0.0026, 0.6552, 0.8263], ["Nb", "9b", 0.0172, 0.3368, 0.1204], ["O", "9b", 0.0218, 0.5115, 0.4405], ["O", "9b", 0.0511, 0.379, 0.971], ["O", "9b", 0.0508, 0.676, 0.9755], ["O", "9b", 0.0892, 0.179, 0.1255], ["O", "9b", 0.1788, 0.3606, 0.5009], ["O", "9b", 0.1989, 0.1, 0.4987]]}}, "values": {"formation_energy_eV_per_atom": -2.558, "energy_above_hull_meV_per_atom": 29, "cohesive_energy_eV_per_atom": 6.24, "band_gap_eV": 2.52, "gap_is_direct": false, "least_direct_gap_eV": 2.54, "density_g_per_cm3": 5.31, "volume_Å3_per_atom": 13.91, "magnetic_order": "none", "formation_energy_with_spin_orbit_eV_per_atom": -2.555, "band_gap_with_spin_orbit_eV": 2.52, "least_direct_gap_with_spin_orbit_eV": 2.52, "dimensions_of_bonding": 3, "is_polar": true, "nearest_neighbours_Å": {"Nb–O": 1.81, "Sn–O": 2.18}, "neighbours": {"Sn1 and Sn3": "3 O at 2.18 to 2.20 Å [SnO₃ trigonal pyramid]", "Sn2": "3 O at 2.35 Å [distorted SnO₃ trigonal pyramid]", "Nb1 and Nb2": "6 O at 1.81 to 2.19 Å [NbO₆ octahedron, uneven bonds, angles 79 to 100°]", "O1 and O5": "2 Nb at 1.90 to 1.92 Å (150° apart)", "O2 and O3": "2 Nb (1 at 1.81 and 1 at 2.18 to 2.19 Å) (154 to 155° apart)", "O4": "2 Nb at 2.17 Å and 2 Sn at 2.20 and 2.35 Å", "O6": "2 Nb at 2.06 Å and 1 Sn at 2.18 Å"}, "shortest_distances_of_other_pairs_Å": {"Sn–Sn": 3.16, "Nb–Nb": 3.25, "Sn–Nb": 3.65}, "lowest_mixture_of_other_formulas": [{"formula": "Nb2O5", "space_group": "C2/c", "share_of_atoms": 0.778, "formation_energy_eV_per_atom": -2.889, "structure_is_from": "the Materials Project"}, {"formula": "SnO2", "space_group": "P4_2/mnm", "share_of_atoms": 0.167, "formation_energy_eV_per_atom": -1.869, "structure_is_from": "the Materials Project"}, {"formula": "Sn", "share_of_atoms": 0.056}], "energy_above_that_mixture_meV_per_atom": 1}, "measured": ["Measured on Nb2SnO6 (C2/c): band gap 2.4 eV.", "Measured on Nb2SnO6 (C2/c): optical gap 2.33 eV (roughly, with about 2.45 eV in most powders from a flux, at an unstated temperature, by diffuse reflectance).", "Measured on Nb2SnO6 (C2/c): volume 12.87 Å³/atom (diffraction)."], "notes_on_the_results": {"notes": ["Through their 3 O, Sn1 and Sn2 each share a face with 1 Sn, and corners with 6 Nb. Through its 3 O, Sn3 shares corners with 6 Nb. Through its 6 O, each Nb shares an edge with 1 Nb, and corners with 3 Sn and 4 Nb (Nb–O–Nb 150 to 155°).", "The crystal lies 29 meV per atom above another structure of this formula, a measured one (COD 9004194) in space group C2/c. That structure has a formation energy of −2.587 eV per atom and 13.0 Å³ per atom, and is listed with 18 atoms in its primitive cell. On its own mesh of k-points, that structure's gap is 1.9 eV in r²SCAN.", "The relaxed crystal is itself among the listed phases, one built by analogy with a form of PbNb₂O₆.", "No moments survive from a start with parallel spins.", "The band gap is indirect, from a point near k = (0.09, 0.67, 0.5) to the zone-boundary point k = (0.5, 0.5, 0). The least direct gap lies at a point near k = (0.25, 0.5, 0.5). Here k is in the reciprocal axes of the conventional cell."]}, "run_times": {"relaxation_and_ground_state": ["The learned potential PET-MAD, first guess at the structure, which DFT may not use (27 atoms): 12 s on 4 vCPUs (AMD EPYC).", "r²SCAN single point, 2 runs (27 atoms): 16 s (3×3×3 k-mesh) and 26 s (32 k-points, spin-polarised) on 4 vCPUs (AMD EPYC).", "r²SCAN single point (27 atoms, 5×5×5 k-mesh): 13 s on 16 vCPUs (AMD EPYC).", "r²SCAN relaxation (27 atoms, 32 k-points, 7 steps): 15 s on 16 vCPUs (AMD EPYC).", "r²SCAN single point with band energies, 2 runs (27 atoms, 32 k-points, bands at 34 k-points): 12 to 16 s each on 16 vCPUs (AMD EPYC).", "r²SCAN+SOC single point with band energies (27 atoms, 3×3×3 k-mesh, bands at 10 k-points): 25 s on 16 vCPUs (AMD EPYC).", "Together these used 25 vCPU-minutes."]}}